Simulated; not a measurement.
{"formula": "SnF2", "space_group": "P4_12_12", "property": "second-order optical susceptibility", "method": {"name": "the symmetry of the structure as r²SCAN relaxed it, within 0.03 Å", "program": "dft", "known_error": "It is exact for that structure, but the relaxation can lose a weak distortion, and can't find one that the starting structure's symmetry forbids."}, "notes": ["It is zero at low frequency, since the point group allows only d₁₄ = −d₂₅, which Kleinman's symmetry forbids there. At higher frequencies d₁₄ needn't be zero.", "The values leave out spin–orbit coupling.", "The remaining notes are on the crystal's structure and ground state.", "A real form can lie above another if it is made at high pressure or temperature. DFT can also misrank two forms, as r²SCAN puts rutile above anatase, and hcp Co above bcc.", "The gap of a halide in r²SCAN is typically 25 to 35% too narrow, by our tests."], "structure": {"cell": {"a": 5.056, "c": 8.594}, "sites": [["Sn", "4a", 0.0024, 0.0024, 0], ["F", "8b", 0.1349, 0.2789, 0.6569]], "relaxed_in": "r²SCAN", "starting_structure": "a calculated one from the Materials Project"}, "values": {"powder_d_pm_per_V": 0.0, "largest_d_with_pump_and_harmonic_polarised_alike_pm_per_V": 0.0}, "ground_state": {"method": "r²SCAN", "program": "dft", "energy_above_hull_meV_per_atom": 8, "magnetic_order": "none"}, "notes_on_the_results": {"notes": ["The remaining notes are on the crystal's structure and ground state.", "The crystal lies 8 meV per atom above another structure of this formula, one from our own calculations in space group Pbcn."]}}